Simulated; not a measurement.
{"step": "Zr(MeCp)2* → Zr(MeCp)* + (MeCp)*", "abbreviations": {"MeCp": "methylcyclopentadienyl, C6H7"}, "face": "D0₂₃-ZrAl₃(110)", "about": "Part of a network of reactions for the thermal atomic layer deposition of ZrAl3 on itself. The slab was cut from the crystal at rev-vdW-DF2's lattice (a = 4.007, c = 17.296 Å), and is 8.6 Å thick, with its lowest 57% of atoms held and Al outermost. In rev-vdW-DF2 it had the lowest surface energy of 26 endings of 5 low-index faces that aren't polar, each in its smallest cell, at chemical potentials midway between those of the film's equilibria with its two neighbouring solids. In rev-vdW-DF2's tests of this slab with Cl, CO and an adatom, a finer k-mesh than the energies' moved an energy of adsorption by up to 0.03 eV (1.9%), a wider cell (where the site was the same) by 0.01 eV (0.7%), and more held layers by 0.05 eV (3.6%), where the percentages are of those energies' mean size. The film is taken to be this form of the crystal, though it may grow in another, or be amorphous.", "method": "Plane-wave PAW DFT in our DFT code. rev-vdW-DF2 made the structures and vibrations, from starts that learned potentials proposed, and r²SCAN+rVV10, optB88-vdW and RPBE are single points on those structures. optB88-vdW is close kin to rev-vdW-DF2, so their agreement shows little, and RPBE has no dispersion, so it binds large fragments too weakly. A star marks what is adsorbed. Each fragment is alone in its cell on a clean face, where a film that grows is crowded and rough. Energies are electronic, with no zero-point energy unless they say so. The slab is Al110Zr30, with its lowest 80 atoms held, in a cell of 2.45 nm² by 27.5 Å, with a dipole correction. Its k-mesh is 2×2 shifted for structures and 2×2 shifted for energies, which are extrapolated from a Gaussian smearing of 0.2 eV. Each energy had a search for lower electronic states. rev-vdW-DF2's also tested for a magnet, and the other methods have spin only where it found one. Wavenumbers are with the slab held still, so by the reduced mass the stretch of a bond to one of its atoms is too low, by up to about half where that atom is much the lighter. Reactants and products are each at their lowest found, and apart, from runs that aren't among those timed here. Atoms count as bonded within 1.22 times the sum of their covalent radii plus 0.1 Å, and hollows of different stacking aren't told apart.", "search": "The learned potential PET-MAD began 32 scans, and refined the lowest, which it also tried at 24 other places. Another learned potential climbed from 32 copies of the lowest tops. DFT tried 2 of the lowest paths, and a lower one may exist. Moves between sites and conformers are taken to be faster than the step. One calculator jumped between all these structures, which is the likely cause of any warning on its trajectory's energy.", "known_errors": ["Against 15 barriers of small molecules on Ru, Rh, Ir and NiAl, derived from measurements (three are those of functionals that match molecular beams, one of them RPBE), the mean absolute error was 0.41 eV (46% of the mean size) in rev-vdW-DF2, 0.50 (55%) in r²SCAN+rVV10, 0.35 (39%) in optB88-vdW and 0.16 (18%) in RPBE. On average rev-vdW-DF2 put the 7 from the gas 0.56 eV (77%) too low, the 5 splittings on the surface 0.29 eV (31%) too low and the 3 recombinations 0.28 eV (22%) too high. In rev-vdW-DF2, 29 differences between them of over 0.2 eV (0.87 on average) were 58% off, and 86% had the right sign. So rev-vdW-DF2 missed our pass mark (0.2 eV and 25%, with differences under 50% off and 85% right in sign). RPBE met it. Trends between faces are barely tested. No measured case had a halogen, a precursor or a large ligand, or was on Mo or a silicide.", "In all 26 whole reactions that were checked against tabulated enthalpies (of metal halides, carbonyls and RuO₄), all four methods put the way from the gaseous precursor to the film too far uphill, by a mean 1.6 to 1.9 eV a molecule (47% to 57% of the mean size). Their spread doesn't show this error, and how it's shared among the steps is unknown.", "A random 162 steps were searched again on PET-MAD alone, about three times as hard and from another seed. In rev-vdW-DF2 its top was over 0.1 eV lower (about 14% of a typical barrier) in 24, and that much higher in 11. Only 10 of the lower ones were converged saddles that lead to the products, and those were at most 0.5 eV lower.", "As a test of the program alone, VASP made r²SCAN+rVV10 single points on the same structures for 1099 steps of smaller fragments without spin. Its barriers differed from our DFT code's by a mean 0.004 eV (0.6% of their mean size), and by at most 0.03."], "outcome": "The top is a saddle that was converged on DFT's forces, with a negative curvature along its mode. DFT relaxations from its two sides gave the structures before and after it. Those could stop at 0.05 eV/Å, so either may be a shelf and no true minimum.", "top_above_the_reactants_eV": {"r²SCAN+rVV10": 0.82, "optB88-vdW": 0.73, "RPBE": 0.6}, "reaction_energy_eV": {"rev-vdW-DF2": -0.42, "r²SCAN+rVV10": -0.39, "optB88-vdW": -0.45, "RPBE": -0.77, "range": "0.38 eV, 75% of their mean size (0.06 eV without RPBE)", "signs": "agree"}, "rates": {"about": "By transition-state theory, at kT/h over the highest in free energy of the top and the two sides, with no tunnelling, diffusion or count of equivalent paths. Where two fragments meet, a constant is per site, and is to be multiplied by both coverages. The adsorbate's atoms vibrate harmonically on a rigid slab, with imaginary modes and those under 50 cm⁻¹ raised to that, which understates the entropy of what is loosely bound.", "°C": [200, 300, 400], "forward": {"rev-vdW-DF2_zero_point_change_to_the_top_eV": 0.0, "rev-vdW-DF2_prefactor_over_the_top_at_300_°C_per_s": "9.0e+12", "log10_rate_constant_per_s": {"rev-vdW-DF2": [4.9, 6.3, 7.3], "r²SCAN+rVV10": [4.3, 5.8, 6.9], "optB88-vdW": [5.2, 6.5, 7.5], "RPBE": [6.6, 7.7, 8.5], "range": [2.3, 1.9, 1.6], "range_without_RPBE": [0.9, 0.7, 0.6]}}, "backward": {"rev-vdW-DF2_zero_point_change_to_the_top_eV": -0.01, "rev-vdW-DF2_prefactor_over_the_top_at_300_°C_per_s": "1.2e+12", "log10_rate_constant_per_s": {"rev-vdW-DF2": [-0.3, 1.9, 3.4], "r²SCAN+rVV10": [-0.6, 1.6, 3.2], "optB88-vdW": [-0.3, 1.8, 3.4], "RPBE": [-2.4, 0.1, 1.9], "range": [2.1, 1.8, 1.5], "range_without_RPBE": [0.3, 0.3, 0.2]}}}, "in_rev-vdW-DF2": {"apart": {"Zr(MeCp)2*": "Zr to 5 Al; C to 1 Al", "Zr(MeCp)*": "Zr to 5 Al", "(MeCp)*": "C to 1 Al (×2)"}, "along_the_path": {"before": {"eV_against_the_top_on_the_structures_mesh": -0.36, "parting_Zr1–C11_Å": 2.61, "bonded": "Zr to 4 Al and 1 Zr; C to 1 Al (×3)"}, "top": {"eV_against_the_top_on_the_structures_mesh": 0.0, "parting_Zr1–C11_Å": 3.26, "bonded": "Zr to 5 Al and 1 Zr; C to 1 Al (×3)"}, "after": {"eV_against_the_top_on_the_structures_mesh": -1.15, "parting_Zr1–C11_Å": 4.9, "bonded": "Zr to 5 Al; C to 1 Al (×3)"}}, "at_the_top": {"bonds_to_the_slab_Å": {"Zr1–Al(s)": [2.76, 2.8, 3.16, 3.47, 3.51], "Zr1–Zr(s)": [3.12], "C7–Al(s)": [2.19], "C9–Al(s)": [2.4], "C11–Al(s)": [2.52]}, "own_bonds_Å": {"C2–C6": 1.49, "C6–C7": 1.45, "C7–C9": 1.46, "C9–C11": 1.42, "C6–C13": 1.39, "C11–C13": 1.43, "Zr1–C19": 2.54, "C15–C19": 1.5, "Zr1–C20": 2.52, "C19–C20": 1.43, "Zr1–C22": 2.48, "C20–C22": 1.42, "Zr1–C24": 2.49, "C22–C24": 1.43, "Zr1–C26": 2.52, "C19–C26": 1.42, "C24–C26": 1.42}, "bader_charge_e": -0.23, "bader_charges_e": {"Zr1": 1.17, "C2": 0.02, "C6": -0.02, "C7": -0.44, "C9": -0.28, "C11": -0.22, "C13": -0.06, "C15": 0.04, "C19": -0.12, "C20": -0.17, "C22": -0.17, "C24": -0.17, "C26": -0.17}, "work_function_eV": {"clean": 4.21, "with_it": 3.87}, "d_band_centre_of_the_bonded_atoms_when_clean_eV": 1.24, "largest_move_of_a_slab_atom_Å": 0.17, "wavenumbers_cm-1": "35i 42 47 56 67 74 89 96 104 116 125 132 161 174 241 293 303 310 324 343 346 563 585 600 605 616 620 716 733 747 760 774 792 826 835 837 858 913 919 960 962 986 1011 1015 1018 1025 1035 1051 1059 1181 1217 1225 1226 1312 1340 1354 1359 1363 1370 1380 1388 1421 1428 1432 1445 1474 1488 2902 2932 2960 2983 3008 3009 3028 3050 3109 3114 3117 3120 3132 3150", "structure_Å": "Zr1 0.00 0.00 1.39; C2 4.92 -3.29 2.96; H3 5.53 -3.52 2.06; H4 5.20 -4.03 3.73; H5 5.21 -2.29 3.32; C6 3.46 -3.36 2.66; C7 2.75 -4.52 2.19; H8 3.06 -5.54 2.45; C9 1.34 -4.16 2.14; H10 0.52 -4.88 2.10; C11 1.24 -2.80 2.52; H12 0.29 -2.31 2.72; C13 2.55 -2.32 2.81; H14 2.81 -1.30 3.10; C15 2.07 1.87 3.67; H16 2.11 2.45 4.60; H17 2.35 2.54 2.84; H18 2.82 1.07 3.74; C19 0.69 1.31 3.46; C20 -0.41 2.00 2.87; H21 -0.38 3.02 2.50; C22 -1.56 1.16 2.93; H23 -2.55 1.41 2.57; C24 -1.19 -0.05 3.58; H25 -1.85 -0.88 3.83; C26 0.20 0.05 3.90; H27 0.79 -0.71 4.41; Zr(s) 0.73 -0.71 -1.56; Al(s) -1.68 0.77 -1.17; Al(s) -1.67 -1.84 0.09; Al(s) 0.74 -3.12 0.06; Al(s) 0.70 2.10 -0.26; Al(s) 3.06 0.45 -0.26; Al(s) 3.32 -4.72 0.09"}}, "notes": ["Whatever has over nine atoms other than H is in a wider cell than the rest. Each energy is taken against its own cell's clean slab."], "run_times": ["a search for a fragment's poses with the learned potential PET-MAD (167 atoms): 1,295 s on 16 vCPUs (Intel Xeon).", "a search for a step's saddles with the learned potential PET-MAD (167 atoms): 3,590 s on 16 vCPUs (AMD EPYC).", "rev-vdW-DF2 search for a saddle and its ends in our DFT code, with the learned potential PET-MAD choosing the steps, 2 runs (167 atoms): 309 to 2,185 s each on 16 vCPUs (AMD EPYC).", "rev-vdW-DF2 relaxation of a slab in our DFT code (140 atoms): 65 s on 16 vCPUs (AMD EPYC).", "rev-vdW-DF2 single point on a slab in our DFT code, with a search for lower electronic states, 3 runs (140 to 167 atoms): 54 to 447 s each on 16 vCPUs (AMD EPYC).", "r²SCAN+rVV10 single point on a slab in our DFT code, with a search for lower electronic states, 2 runs (140 to 167 atoms): 170 to 318 s each on 16 vCPUs (AMD EPYC, Intel Xeon).", "optB88-vdW single point on a slab in our DFT code, with a search for lower electronic states, 2 runs (140 to 167 atoms): 87 to 96 s each on 16 vCPUs (Intel Xeon).", "RPBE single point on a slab in our DFT code, with a search for lower electronic states, 2 runs (140 to 167 atoms): 33 to 69 s each on 16 vCPUs (AMD EPYC, Intel Xeon).", "searches for saddles and their ends with a learned potential, and not DFT (167 atoms): 22 s on one shared H100.", "rev-vdW-DF2 force constants of an adsorbate by finite differences in our DFT code, 5 runs (167 atoms): 992 to 1,729 s each on 16 vCPUs (AMD EPYC, Intel Xeon)."]}